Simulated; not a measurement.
{"formula": "Cs4V2O3(SO4)4", "space_group": "P-1", "property": "spin–orbit splittings at the band edges", "method": {"name": "r²SCAN with spin–orbit coupling", "program": "dft", "known_error": "In our tests on 11 semiconductors with no atom heavier than tellurium, r²SCAN's split-off energies were typically 5% under the measured ones (in Carrier and Wei, arXiv:cond-mat/0403409), while its gaps are usually too narrow, and its spin splittings have had only one test against measurement (Sakano et al., arXiv:1205.3005)."}, "notes": ["The bands, and so the gap, were made self-consistent with spin–orbit coupling, with no atom moved.", "The crystal has an inversion, which with time reversal keeps every level twofold, so no band's spins are split.", "Coordinates of k are in the reciprocal axes of the conventional cell.", "The remaining notes are on the crystal's structure and ground state.", "In our tests on thirteen oxides of pentavalent V, the gap in r²SCAN was from 13% narrower than the measured one to 30% wider, and more often wider."], "structure": {"cell": {"a": 8.214, "b": 11.085, "c": 11.849, "alpha": 79.83, "beta": 88.7, "gamma": 75.69}, "sites": [["Cs", "2i", 0.0321, 0.2789, 0.4126], ["Cs", "2i", 0.2622, 0.2164, 0.8881], ["Cs", "2i", 0.3185, 0.6895, 0.9014], ["Cs", "2i", 0.45, 0.8091, 0.4954], ["V", "2i", 0.1589, 0.9134, 0.1814], ["V", "2i", 0.2215, 0.5883, 0.2875], ["S", "2i", 0.1049, 0.0119, 0.6702], ["S", "2i", 0.1743, 0.4494, 0.1352], ["S", "2i", 0.3628, 0.0574, 0.2143], ["S", "2i", 0.4291, 0.4647, 0.6881], ["O", "2i", 0.0265, 0.4008, 0.142], ["O", "2i", 0.0741, 0.5758, 0.3734], ["O", "2i", 0.0659, 0.9477, 0.3807], ["O", "2i", 0.0708, 0.0302, 0.7997], ["O", "2i", 0.1267, 0.5935, 0.1338], ["O", "2i", 0.1665, 0.9015, 0.0508], ["O", "2i", 0.1804, 0.0923, 0.1711], ["O", "2i", 0.1962, 0.7543, 0.2536], ["O", "2i", 0.1821, 0.8783, 0.6749], ["O", "2i", 0.2135, 0.0937, 0.6257], ["O", "2i", 0.272, 0.4121, 0.25], ["O", "2i", 0.2841, 0.4193, 0.0419], ["O", "2i", 0.3324, 0.5955, 0.6665], ["O", "2i", 0.3453, 0.3769, 0.6519], ["O", "2i", 0.376, 0.0953, 0.3235], ["O", "2i", 0.3889, 0.9125, 0.2302], ["O", "2i", 0.4066, 0.5393, 0.3864], ["O", "2i", 0.4717, 0.099, 0.1266], ["O", "2i", 0.4984, 0.5772, 0.1945]], "relaxed_in": "r²SCAN", "starting_structure": "a calculated one from the Open Quantum Materials Database"}, "values": {"r²SCAN_gap_without_the_coupling_eV": 2.16, "r²SCAN_gap_with_the_coupling_eV": 2.16, "valence_top_at": "zone-boundary point k = (0, 0, 0.5)", "conduction_bottom_at": "zone-boundary point k = (0, 0.5, 0)", "valence_spin_splitting_meV": 0, "valence_spin_splitting_coefficient_α_eV_Å": 0, "conduction_spin_splitting_meV": 0, "conduction_spin_splitting_coefficient_α_eV_Å": 0}, "ground_state": {"method": "r²SCAN", "program": "dft", "energy_above_hull_meV_per_atom": 0, "magnetic_order": "none"}, "notes_on_the_results": {"notes": ["Without the coupling, neither edge is a threefold level that lies clear of the other bands, so no split-off energy is given."]}, "run_times": {"this_property": ["r²SCAN+SOC single point with band energies (58 atoms, 12 k-points, with a search for the band edges over many further k-points): 79 s on 16 vCPUs (AMD EPYC)."]}}